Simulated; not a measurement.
{"film": "amorphous In–Ga–Zn oxide (In:Ga:Zn = 3:1:2)", "defect": "one added H", "series": "Added H atoms in amorphous In–Ga–Zn oxide (In:Ga:Zn = 3:1:2), from site to site", "method": "Plane-wave PAW DFT in our DFT code, at the one k-point (¼, ¼, ¼) and at the film's own fixed lattice. r²SCAN found the structures, with the middle of a smooth cutoff at 330 eV in the searches and then at 540 eV. HSE06, DD-PBE0 and HISS are single points at those structures, at 510 eV. DD-PBE0 has 1/ε∞ = 0.26 of exact exchange, by the film's calculated ε∞, and HISS is a double range-separated hybrid. An even number of electrons was relaxed without spin, and then tested for a lower magnetic state in r²SCAN, but in the hybrids only at saddles with a narrow gap. \"HSE06, relaxed\" is no single point, but has each structure converged again in HSE06. At each charge DFT relaxed starting structures about the site, and for a full shell that stayed there a learned potential proposed more. The lowest form at the site was taken, which needn't be the lowest in the cell. Where hops were searched, it then settled, step by step, into any lower minimum that it reaches with its electrons kept, either over less than 0.2 eV or, if that minimum is no hop away, by a way no higher than its lowest hop. Values are for the settled form unless they say otherwise. H was searched throughout one sphere, of radius 3.5 Å about an O, so its forms lie at different places. At +1 it's a hydroxyl. At −1 it was searched as H⁻ on metal, and separately as a hydroxyl beside two electrons that metals trap within 4.2 Å of the H, and a level takes the lower of those in each method unless it says otherwise. That second search mostly began by drawing two metals together as the O between them made way. It had no learned potential, hops or settling, so how fast its form arises is unknown, and charge 0 wasn't started from it. A formation energy has the Fermi level at the conduction edge, counts O from ½O₂ and H from ½H₂ at rest, and has Kumagai and Oba's correction for a charge's images. A level (q/q′) is the Fermi level at which those charges tie. Levels are counted from the same method's conduction edge in the perfect cell, with its atoms at rest, so a negative one is in the gap and a positive one in the band. That edge is at Γ, from a 2×2×2 mesh. Electrons that spread over more than a quarter of the atoms are the band's, and give no value. Atoms' shares and charges, lengths and harmonic wavenumbers are r²SCAN's. A free energy adds the ideal gas and three modes for each atom that comes or goes, and no other change in the film's vibrations or edges. To see whether the glass itself had relaxed, each full shell's form was undone, with any missing O put back in the best of up to 25 holes. A form one hop away wasn't, and may include such a gain. It's the end of one of the lowest few hops, and others may end lower. In, Ga and Zn count as bonded to O within 2.65, 2.35 and 2.5 Å, and to H within 2.45, 2.2 and 2.25. A bond to O is broken or made if it passes that by 0.15 Å on both sides. Coordinates are in Å from the O, the vacant site, the H or the middle of two H.", "film's_making": "The film is modelled by 7 cubic, periodic and stoichiometric cells of 168 atoms, with no surface and no hydrogen of their own. A learned potential cooled each from a melt, at 10 K/ps from 1,900 to 700 K, at no pressure. 1 more of this film's cells was dropped for beginning to crystallise. r²SCAN relaxed the cells to zero pressure, though a cube keeps a shear stress of about 1 GPa, and aged them: it put a vacancy (neutral, and +2) or a proton at each O, or a hydride beside each metal atom, relaxed, undid that and relaxed again, and kept any form that was over 0.04 eV lower with no O–O or metal–metal bond. A wider search can still find lower ones. A sputtered or ALD film isn't made so, and its structure may differ.", "known_errors": "At 34 sites r²SCAN's search was repeated with twice the effort and another seed. Of their 60 forms, 49 kept their energy within 0.05 eV. Seven came out lower, by up to 0.4 eV (about 30% of r²SCAN's gap), and four higher, by up to 0.75. Forms in five compositions were relaxed again in cells eight times as large, in r²SCAN at the lower cutoff and with no new search. Some bare vacancies then gave their electrons to the band, and fell by 0.4 to 1.5 eV (30% of r²SCAN's gap or more), so the small cell can hold forms that a film wouldn't. They were all three neutral ones whose filled level lay within 0.3 eV of the conduction edge, three of 13 from there to 0.7, and seven of nine at +1 within 0.6, but none of 13 deeper forms. With electrons kept at the defect, 39 levels moved by 0.05 eV (root mean square; 4% of that gap), and 81 formation energies by 0.06, but 20 others, in which more than five atoms move over 0.5 Å, by 0.18 (15%). At the same structures, 16 r²SCAN levels differed in VASP by 0.04 eV, and 40 formation energies by 0.07 (root mean squares; 3 and 5% of the gap). From each method's conduction edge, 29 levels lay on average 0.57 eV higher in r²SCAN than in the RPA with G₀W₀'s edge, and 0.40 higher in HSE06 (19 and 14% of G₀W₀'s gap). DD-PBE0's and HISS's differed from the RPA's by 2 and 5% of it (root mean squares), though their gaps are 17% wider. Those tests were made before the hydroxyl was searched at −1. With about twice the starts its energy stayed within 0.05 eV at 17 of 24 sites, fell at six, by up to 0.3 eV (about 25% of r²SCAN's gap), and rose at one, by 0.4. A site then also starts from the whole cell's other minima, which lowered about one in eight, by a median of 0.3 eV and up to 1.2. Others may be missed by as much. In cells eight times as large, 20 forms with two electrons trapped beside one H were relaxed again too. Five of the nine whose filled level lay over r²SCAN's conduction edge or within 0.3 eV of it gave them to the band, but none of 11 deeper ones. With their electrons kept, their levels moved by 0.05 eV (root mean square; 3% of r²SCAN's gap). With the hydroxyl, 13 r²SCAN levels differed in VASP by 0.02 eV (2% of the gap), and 11 lay on average 0.57 eV over the RPA's, HSE06's 0.36 over, DD-PBE0's 0.04 under and HISS's 0.06 over (19, 12, 1 and 2% of G₀W₀'s gap). The correction for images puts its whole charge at the H, which by a model of two point charges lowers its level by about 0.02 eV.", "lab_check": "We found no measured thermodynamic level or formation energy of this defect in an amorphous film, so those and their trends with composition are unchecked. r²SCAN and HSE06 make H a shallow donor in crystalline ZnO, In₂O₃ and β-Ga₂O₃, as H or muonium is observed to be, while DD-PBE0 and HISS put its (+1/−1) level 0.3 eV under β-Ga₂O₃'s conduction edge. In dense amorphous InGaZnO₄ each method makes the lowest H⁺ stabler than the lowest H⁻ up to the conduction edge, in all eight cells, and in HSE06 no neutral atom was stable at any of 58 sites, as measured carriers and muons imply. A hydroxyl beside two trapped electrons, which was searched after that check, is stabler than the cell's lowest H⁺ at the edge in one of them in DD-PBE0 and HISS, and in none in r²SCAN or HSE06. With no bar set, H⁻'s filled level there (at the 50 or so sites where it stood out from the valence band) was on average 27% shallower in HSE06 than a measured state that grows with H but may be OH's, and 3 to 6% deeper in HISS and DD-PBE0. Five of hydrogen's harmonic wavenumbers in crystalline ZnO and In₂O₃ were 5.3% from measured ones in r²SCAN (root mean square, with the stretches' anharmonicity taken out), which just misses our bar of 5%. HSE06's gap of amorphous InGaZnO₄ is 21% under measured ones, and DD-PBE0's and HISS's are 8 to 9% over.", "cell": {"atoms": "In36 Ga12 Zn24 O96", "side_Å": 12.97, "film's_density_g/cm³": 6.19}, "site": "cell 1, site 120, an O that was chosen at random, apart from its cell's others", "cell's_gap_eV": {"r²SCAN": 0.98, "HSE06": 2.08, "DD-PBE0": 2.86, "HISS": 2.97, "HSE06, relaxed": 2.13}, "calculated_static_permittivity_in_the_correction": 13.9, "charges": [{"charge": "+1", "starting_structures": "54, of which 19 went to another place or bonding", "hydrogen_is": "a hydroxyl", "hydrogen": [{"nearest_O_Å": 0.967, "next_O_Å": 2.26, "between_those_O_Å": 3.0, "nearest_O's_metals": "Zn at 2.01 Å (6 O), In at 2.18 Å (5 O), In at 2.36 Å (6 O)", "Bader_charge_e": 0.57}], "from_the_chosen_site_Å": 1.93, "film's_change": {"furthest_move": "O by 1.25 Å", "move_over_0.5_Å": "11 O, 2 Zn, 1 In and 1 Ga", "bonds_broken": "2 In–O and 5 Zn–O", "bonds_made": "4 In–O, 1 Ga–O and 5 Zn–O"}, "atoms_within_3.5_Å_xyz": "H 0.00 0.00 0.00; O -0.76 0.15 -0.58; O 1.50 1.41 0.94; Zn -2.32 -0.31 0.61; O -1.05 -0.40 2.21; In 0.10 1.64 -1.92; Ga 0.49 0.83 2.45; O 2.01 0.85 -1.67; Ga 2.83 0.51 0.00; In -1.55 -1.64 -1.90; O -1.89 -2.48 0.06; Zn -0.08 -2.06 2.39; O -0.88 2.26 2.16; O 0.31 -1.97 -2.65; O 1.35 -0.86 2.96; O -0.86 0.32 -3.28; O -0.43 3.35 -0.71", "H's_wavenumbers_cm⁻¹": [3718, 884, 580], "formation_energy_eV": {"r²SCAN": -1.1, "HSE06": -0.81, "DD-PBE0": -0.47, "HISS": -0.34, "HSE06, relaxed": -0.83}, "of_which_the_images'_correction_in_r²SCAN_eV": 0.07}, {"charge": "0", "searched_without": "any start from the hydroxyl beside trapped electrons, which with one electron may be a form too, and the lowest", "starting_structures": "3, of which 2 gave electrons to the conduction band", "hydrogen_is": "H on metal", "hydrogen": [{"nearest_O_Å": 2.171, "its_metals": "Zn at 1.84 Å (4 O), In at 2.31 Å (5 O)", "Bader_charge_e": -0.12}], "from_the_chosen_site_Å": 2.08, "film's_change": {"furthest_move": "O by 0.10 Å"}, "formation_energy_eV": {"r²SCAN": 2.12, "HSE06": 2.36, "DD-PBE0": 2.36, "HISS": 2.42}}, {"charge": "−1", "searched_as": "H⁻ on metal", "starting_structures": "45, of which 10 went to another place or bonding and 11 gave electrons to the conduction band", "hydrogen_is": "H on metal", "hydrogen": [{"nearest_O_Å": 2.404, "its_metals": "Zn at 1.82 Å (4 O), In at 1.90 Å (5 O)", "Bader_charge_e": -0.43}], "from_the_chosen_site_Å": 2.21, "film's_change": {"furthest_move": "O by 0.42 Å"}, "atoms_within_3.5_Å_xyz": "H 0.00 0.00 0.00; Zn -1.38 0.36 1.13; In -1.08 -0.84 -1.32; O -1.53 -1.73 0.67; O -1.23 2.09 0.04; O 0.62 -1.33 -2.36; In 0.38 2.53 -1.20; O -0.29 0.48 2.79; O 2.22 1.57 -1.02; O -0.42 1.15 -2.64; Zn 1.15 -0.83 2.78; O 2.72 -0.29 1.60; O -2.92 0.16 -1.38; Ga 2.91 1.30 0.68; O 1.73 2.54 1.45", "H's_wavenumbers_cm⁻¹": [1235, 1035, 787], "highest_filled_Kohn–Sham_level_with_over_8%_on_H,_where_near_or_over_the_valence_edge_eV": {"r²SCAN": -0.45, "HSE06": -1.26, "DD-PBE0": -2.02, "HISS": -1.96, "HSE06, relaxed": -1.34}, "formation_energy_eV": {"r²SCAN": 1.82, "HSE06": 1.68, "DD-PBE0": 1.34, "HISS": 1.32, "HSE06, relaxed": 1.64}, "of_which_the_images'_correction_in_r²SCAN_eV": 0.11, "to_add_for_a_free_energy_eV": {"for its H, against 0.05 bar of H₂": {"100 °C": 0.31, "250 °C": 0.43}}}, {"charge": "−1", "searched_as": "a hydroxyl beside two trapped electrons", "starting_structures": "94, of which 56 gave electrons to the conduction band, 12 went to another place or bonding and 1 trapped their charge elsewhere in the film", "hydrogen_is": "a hydroxyl", "hydrogen": [{"nearest_O_Å": 0.985, "next_O_Å": 1.86, "between_those_O_Å": 2.73, "nearest_O's_metals": "Zn at 2.02 Å (4 O), In at 2.24 Å (5 O)", "Bader_charge_e": 0.57}], "trapped_electrons": {"of_the_highest_filled_level": "In with 3 O has 38% (and gains 0.91 e)"}, "from_the_chosen_site_Å": 3.37, "film's_change": {"furthest_move": "O by 0.91 Å", "move_over_0.5_Å": "3 O and 1 In", "bonds_broken": "3 In–O", "bonds_made": "1 In–O and 1 Zn–O"}, "atoms_within_3.5_Å_xyz": "H 0.00 0.00 0.00; O 0.50 0.12 0.84; O -1.63 -0.47 -0.76; O 1.06 -0.14 -2.05; Zn -0.35 -1.45 -1.86; Zn 1.04 1.68 -1.44; Zn 2.51 0.08 0.60; In -0.52 1.94 1.64; In -2.11 -1.16 1.14; Zn 1.05 -2.62 0.61; O 0.51 2.86 0.04; O -2.17 0.69 2.02; Zn -2.78 1.09 -1.01; O -0.69 -2.74 1.55; O 2.72 -1.85 -0.10; O 2.91 1.58 -0.62; O 0.02 -3.27 -1.10", "H's_wavenumbers_cm⁻¹": [3349, 976, 790], "trapped_electrons'_Kohn–Sham_level_eV": {"r²SCAN": 0.19, "HSE06": -0.18, "DD-PBE0": -0.86, "HISS": -0.48, "HSE06, relaxed": -0.44}, "formation_energy_eV": {"r²SCAN": 1.19, "HSE06": 1.0, "DD-PBE0": 0.67, "HISS": 0.73, "HSE06, relaxed": 0.93}, "of_which_the_images'_correction_in_r²SCAN_eV": 0.07, "to_add_for_a_free_energy_eV": {"for its H, against 0.05 bar of H₂": {"100 °C": 0.43}}, "relaxed_at_+1,_in_r²SCAN_at_the_lower_cutoff": {"over_the_form_given_at_+1_eV": 0.29, "film's_furthest_atom_from_its_first_place_Å": 0.24}}], "level_(+1/−1)_from_the_conduction_edge_eV": {"r²SCAN": 1.14, "HSE06": 0.91, "DD-PBE0": 0.57, "HISS": 0.54, "HSE06, relaxed": 0.88}, "that_level_with_each_form_at_−1_eV": {"searched as H⁻ on metal": {"r²SCAN": 1.46, "HSE06": 1.25, "DD-PBE0": 0.9, "HISS": 0.83, "HSE06, relaxed": 1.24}, "searched as a hydroxyl beside two trapped electrons": {"r²SCAN": 1.14, "HSE06": 0.91, "DD-PBE0": 0.57, "HISS": 0.54, "HSE06, relaxed": 0.88}}, "stable_charge_at_the_conduction_edge,_before_any_hop": {"r²SCAN": "+1", "HSE06": "+1", "DD-PBE0": "+1", "HISS": "+1", "HSE06, relaxed": "+1"}, "those_methods_agree_on_it": true, "notes": ["At charge +1, the film doesn't go back once the defect is undone, but in r²SCAN stays 0.24 eV over where it began.", "At charge 0, in relaxed HSE06, the electrons lie in the conduction band, so there is no value.", "At charge 0, the program warns of gap_may_close in relaxed HSE06.", "At charge 0, relaxing in HSE06 led to another structure, with a move of 2.3 Å, so that has no value.", "In the second form at −1, in r²SCAN and HSE06, the highest filled level lies over the conduction edge or within 0.3 eV of it, so in a larger cell the band may take its electrons.", "In the second form at −1, a start whose charge was trapped further off, and so doesn't count as this defect's, lay 0.1 eV lower in the search."], "note_on_the_runs": "A run of rough relaxations has up to four, with the time of all and the steps of the longest.", "run_times": ["rough r²SCAN relaxations of a search, in our DFT code, 32 runs (168 to 169 atoms): 64 to 634 s each on 8 vCPUs (AMD EPYC).", "relaxations with a learned potential, and not DFT, 2 runs (169 atoms): 3 to 6 s each on one shared H100.", "r²SCAN relaxation and single point, in our DFT code, 5 runs (168 to 169 atoms): 210 to 338 s each on 8 vCPUs (AMD EPYC, Intel Xeon).", "single points in HSE06, DD-PBE0, HISS, with the search for lower states, in our DFT code, 4 runs (168 to 169 atoms): 37 to 93 s each on one H200.", "HSE06 relaxation and single point, in our DFT code, 4 runs (168 to 169 atoms): 23 to 63 s each on one H200.", "r²SCAN force constants by finite differences, in our DFT code, 3 runs (169 atoms): 268 to 709 s each on 8 vCPUs (AMD EPYC, Intel Xeon).", "the molecule H₂ in each method, in our DFT code (2 atoms): 46 s on one H200.", "rough r²SCAN relaxations of a search, in our DFT code, 26 runs (168 to 169 atoms): 279 to 2,863 s each on 4 vCPUs (AMD EPYC, Intel Xeon).", "single points in HSE06, DD-PBE0, HISS, with the search for lower states, in our DFT code (169 atoms): 44 s on one H100.", "HSE06 relaxation and single point, in our DFT code (169 atoms): 60 s on one H100.", "rough r²SCAN relaxations of a search, in our DFT code (168 atoms): 13 s on one H200.", "r²SCAN relaxation and single point, in our DFT code (168 atoms): 13 s on one H200.", "single points in r²SCAN, HSE06, DD-PBE0, HISS, with the search for lower states, in our DFT code (168 atoms): 118 s on one H200.", "single points in HSE06, with the search for lower states, in our DFT code (168 atoms): 37 s on one H200."]}